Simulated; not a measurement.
{"formula": "VMoRhIr", "space_group": "Pmmm", "property": "orbital make-up of the electronic states", "method": {"name": "r²SCAN, with Löwdin's projections of the states", "program": "our DFT code", "known_error": "In our tests on 61 crystals, our DFT code and VASP agreed within 0.05 eV on a centre and 1 point on a share nine times in ten, but another choice of orbitals often changes a share by 10 to 60% of itself, and typically moves a centre by 0.1 eV, or by 0.3 for an early metal's d and 0.7 for a metal's p."}, "notes": ["Our DFT code projects the states on free atoms' orbitals, made orthogonal by Löwdin's method, and our own script averages over energy, so counts and shares are approximate.", "A shell's centre is the mean energy of the middle 80% of its filled states, over all its element's atoms, and its marks are the means around their 10% and 90% points. Its count includes its share of the bonds, so a formally empty shell has one too.", "Energies are from the Fermi level, and states are counted down to −12 eV, or −17 for V 3d and Mo 4d. A shell may have gaps between its marks, so its centre is a mean and needn't be a level. Weight in a distant band can pull a mark far out, and the centre too.", "Densities of states are of both spins, and are converged to about 5%, except beside narrow peaks and in dips. Those at the Fermi level are averaged over about 0.1 eV, so beside a steep edge they take in its tail.", "The rest of the states lies in shells that aren't named, such as most elements' outer s, or in no orbital, as between the atoms. Most metals' empty p shells aren't projected on, so their neighbours' counts and shares take in part of that weight.", "These states are calculated without spin–orbit coupling, which would split Ir 5d."], "structure": {"cell": {"a": 3.796, "b": 3.85, "c": 3.854}, "sites": [["V", "1a", 0, 0, 0], ["Mo", "1g", 0, 0.5, 0.5], ["Rh", "1f", 0.5, 0.5, 0], ["Ir", "1d", 0.5, 0, 0.5]], "relaxed_in": "r²SCAN", "starting_structure": "a calculated one from the Alexandria database"}, "values": {"filled_shells": {"V 3d": {"electrons_per_atom": 3.8, "centre_eV": -1.88, "lower_mark_eV": -4.9, "upper_mark_eV": -0.3}, "Mo 4d": {"electrons_per_atom": 5.2, "centre_eV": -2.84, "lower_mark_eV": -5.4, "upper_mark_eV": -0.5}, "Rh 4d": {"electrons_per_atom": 8.2, "centre_eV": -3.18, "lower_mark_eV": -5.3, "upper_mark_eV": -1.0}, "Ir 5d": {"electrons_per_atom": 7.9, "centre_eV": -3.45, "lower_mark_eV": -5.3, "upper_mark_eV": -1.1}}, "states_at_the_fermi_level_per_eV_per_atom": 0.79, "mean_states_per_eV_per_atom_in_ranges_from_the_fermi_level": {"−1.5 to 0 eV": 1.15, "−0.3 to 0 eV": 0.98, "0 to 0.3 eV": 0.66, "0 to 1.5 eV": 0.86}, "shares_at_the_fermi_level_percent": {"V 3d": 35, "Mo 4d": 28, "Ir 5d": 13, "Rh 4d": 13, "the rest": 11}, "states_at_the_fermi_level_per_eV_per_atom_of_its_element": {"V 3d": 1.09, "Mo 4d": 0.88, "Rh 4d": 0.41, "Ir 5d": 0.41}}, "ground_state": {"method": "r²SCAN", "program": "our DFT code", "energy_above_hull_meV_per_atom": 43, "magnetic_order": "none"}, "notes_on_the_results": {"notes": ["Within 1.5 eV of the Fermi level the density of states, per eV and atom and averaged over about 0.1 eV, is highest (1.38) at −1.15 eV. Within 1.5 eV of the Fermi level it is lowest (0.51) at +0.40 eV."]}, "run_times": {"this_property": ["Our DFT code, r²SCAN single point with density of states (4 atoms, 9×9×9 k-mesh, 17×17×17 k-mesh for the density of states): 32 s on 4 vCPUs (AMD EPYC)."]}}